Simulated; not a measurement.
{"formula": "HfNbGa", "space_group": "P4/nmm", "property": "Bader charges", "method": {"name": "r²SCAN, with Bader's analysis of the density", "program": "our DFT code", "known_error": "In our tests on over 100 crystals, our DFT code's and VASP's mean charges of an element differed by 0.01 e in the median, and by about 0.3 e at most, in perchlorates, where our DFT code's match a calculation with all the electrons."}, "notes": ["A Bader charge is not an oxidation state: in a salt it's usually smaller, and in an alloy it also counts how the atoms share the space.", "Our own script averages the atoms' charges, and gives any maximum of the density on a bond between two like atoms of a non-metal or metalloid to those atoms.", "Electrons between the atoms, as in an electride, count as an atom's unless the density has a maximum there.", "The values leave out spin–orbit coupling."], "structure": {"origin_choice": 2, "cell": {"a": 3.838, "c": 7.525}, "sites": [["Hf", "2c", 0.25, 0.25, 0.3585], ["Nb", "2a", 0.75, 0.25, 0], ["Ga", "2c", 0.25, 0.25, 0.7306]], "relaxed_in": "r²SCAN", "starting_structure": "a calculated one from the Alexandria database"}, "values": {"mean_charges_e": {"Hf": 1.33, "Nb": 0.25, "Ga": -1.58}, "mean_basin_volumes_Å3": {"Hf": 16.5, "Nb": 17.2, "Ga": 21.7}}, "ground_state": {"method": "r²SCAN", "program": "our DFT code", "energy_above_hull_meV_per_atom": 32, "magnetic_order": "none"}, "run_times": {"this_property": ["Our DFT code, r²SCAN single point with Bader charges (6 atoms, 810 k-points): 20 s on 4 vCPUs (AMD EPYC)."]}}